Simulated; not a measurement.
{"material": "amorphous Si₇₃Zr₂₀Ca₇ oxynitride with 42% N", "family": "silicate glasses and oxynitrides", "design": {"base": "Si", "second": "Ca", "second_percent": 7, "third": "Zr", "third_percent": 20, "fourth": null, "fourth_percent": 0, "nitrogen": 42}, "nominal_atomic_percent": {"Ca": 2.7, "N": 25.82, "O": 35.65, "Si": 28.13, "Zr": 7.71}, "method": "The learned potential PET-MAD-S 1.6 cooled 6 melts of about 101 atoms (starting temperature 3600 to 4200 K) at 78 to 93 K/ps, with its pressure corrected to DFT's, to 45% of their starting temperature, and then to 300 K in a few ps. r²SCAN+rVV10 then relaxed each glass's atoms and volume at 0 K. Springs kept the hot anions from pairing. So fast a quench leaves more disorder than a real glass has, and the composition may really crystallise or unmix. VASP then calculated the cells in r²SCAN+rVV10 at one k-point, without spin. A learned potential proposes how the ions follow a strain or a field, and directions in which it slides are pinned. That can leave one cell's modulus a fifth too high. The moduli are Voigt's averages, an upper bound. Neighbours are counted within 1.32 times the cation's usual distance to its three nearest anions, and their means are over the cations. The mean bond length averages each kind of bond's median. The formation energy is from the elements' crystals and molecules, with no correction. The electrons' responses are plain r²SCAN's. The spectrum is of independent electrons on a finer mesh, with the empty bands raised by HSE06's shift. Tauc's line is fitted where α is 30,000 to 200,000 per cm, and no gap is given where it ends well below the cells' lowest transitions. The index is at 633 nm, from ε∞ in a finite field, with that spectrum's dispersion.", "check_against_measurements": {"summary": "Against measurements on dense films and bulk glasses of oxides and oxynitrides, this method's mean error, and its root-mean-square error in a change, were: density 1% low and 5% (45 cases); Young's modulus 18% low and 21% (29 cases); index 1% high and 3% (34 cases); dielectric constant κ 3% low and 37% (76 cases); Tauc gap 13% low and 23% (31 cases, and 1 with no value). Over amorphous materials of all sorts, they were 1% high and 2% for 50 bond lengths, and 1% high and 13% for 53 coordination numbers. No formation energy or thermal conductivity was compared.", "properties": {"density": {"bar": "met", "least_change_taken_as_resolved": "12%"}, "Young's modulus": {"bar": "missed, with an error in a change of 21% (23% among films), against a bar of 11% and 64% for predicting no change", "least_change_taken_as_resolved": "26%"}, "refractive index": {"bar": "missed, with an error in a change of 4.1% among films, against a bar of 3.5% and 19% for predicting no change", "least_change_taken_as_resolved": "7%"}, "dielectric constant κ": {"bar": "missed, with an error in a change of 37% (45% among films), against a bar of 15% and 90% for predicting no change", "least_change_taken_as_resolved": "45%"}, "Tauc gap": {"bar": "missed, with an error in a change of 23%, against a bar of 9% and 39% for predicting no change", "least_change_taken_as_resolved": "26%"}, "mean bond length": {"bar": "missed, with an error in a change of 2.7% among films, against a bar of 2% and 22% for predicting no change", "least_change_taken_as_resolved": "4%"}, "mean coordination number": {"bar": "missed, with an error in a change of 13% (15% among films), against a bar of 10% and 69% for predicting no change", "least_change_taken_as_resolved": "17%"}}}, "density_g_per_cm3": {"mean": 3.307, "standard_error": 0.024, "cells": 6}, "youngs_modulus_gpa": {"mean": 123.801, "standard_error": 4.931, "cells": 6}, "refractive_index": {"mean": 1.906, "standard_error": 0.013, "cells": 4}, "static_dielectric_constant": {"mean": 9.727, "standard_error": 0.359, "cells": 4}, "tauc_gap_ev": {"mean": 3.971, "standard_error": 0.092, "cells": 4}, "mean_coordination": {"mean": 4.476, "standard_error": 0.027, "cells": 6}, "mean_bond_length_angstrom": {"mean": 1.871, "standard_error": 0.008, "cells": 6}, "formation_energy_ev_per_atom": {"mean": -2.247, "standard_error": 0.007, "cells": 6}, "neighbours": {"Ca": {"N": {"number": 1.75, "median_distance_angstrom": 2.462}, "O": {"number": 4.375, "median_distance_angstrom": 2.419}}, "N": {"Ca": {"number": 0.179, "median_distance_angstrom": 2.462}, "Si": {"number": 2.244, "median_distance_angstrom": 1.721}, "Zr": {"number": 0.75, "median_distance_angstrom": 2.178}}, "O": {"Ca": {"number": 0.324, "median_distance_angstrom": 2.419}, "Si": {"number": 1.528, "median_distance_angstrom": 1.642}, "Zr": {"number": 0.685, "median_distance_angstrom": 2.127}}, "Si": {"N": {"number": 2.059, "median_distance_angstrom": 1.721}, "O": {"number": 1.941, "median_distance_angstrom": 1.642}}, "Zr": {"N": {"number": 2.489, "median_distance_angstrom": 2.178}, "O": {"number": 3.149, "median_distance_angstrom": 2.127}}}, "spectrum": {"note": "Near and below the gap it includes the defect states that so fast a quench leaves.", "photon_energy_ev": [3.0, 3.5, 4.0, 4.5, 5.0, 5.5, 6.0, 6.5, 7.0], "epsilon_2": [0.0, 0.0, 0.015, 0.174, 0.607, 1.027, 1.569, 1.819, 2.201]}, "notes_on_the_results": {"remarks": ["HSE06's highest filled and lowest empty levels at Γ, which may be a defect's, lie 3.91, 4.05, 4.12, 3.91 eV apart in the cells. It puts the six levels on each side of the gap 1.00 eV further apart, on average, than r²SCAN does.", "Tauc's line is fitted to the cells' mean r²SCAN spectrum of independent electrons, raised by that much, where α is 30,000 to 200,000 cm⁻¹. α first reaches 10,000 cm⁻¹ at 4.40 eV and 100,000 cm⁻¹ at 5.25 eV.", "The cells' own indices are 1.904, 1.871, 1.926, 1.924, and those cells' mean density is 3.315 g/cm³."]}, "run_times": ["melt and quench on the learned potential PET-MAD-S 1.6 (with VASP's single points, to correct its pressure), 6 runs (99 to 102 atoms): 4,587 to 8,021 s each on 4 vCPUs (AMD EPYC, Intel Xeon).", "r²SCAN+rVV10 relaxation in VASP, 6 runs (99 to 102 atoms): 227 to 681 s each on 16 vCPUs (AMD EPYC, Intel Xeon).", "r²SCAN response to a field in VASP, 4 runs (99 to 101 atoms): 1,442 to 1,978 s each on 16 vCPUs (AMD EPYC).", "r²SCAN+rVV10 force constants in VASP, 4 runs (99 to 101 atoms): 474 to 736 s each on 16 vCPUs (AMD EPYC, Intel Xeon).", "r²SCAN+rVV10 elastic constants in VASP, 6 runs (99 to 102 atoms): 564 to 1,206 s each on 16 vCPUs (AMD EPYC).", "HSE06 levels in VASP, 4 runs (99 to 101 atoms): 170 to 228 s each on 16 vCPUs (AMD EPYC).", "r²SCAN optical spectrum in VASP, 4 runs (99 to 101 atoms): 410 to 751 s each on 16 vCPUs (AMD EPYC, Intel Xeon)."]}